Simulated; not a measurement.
{"compound": "Al2(C3H7S)6", "formula": "C18H42Al2S6", "g_per_mol": 504.9, "ligands_with_charges_guessed_from_their_bond_lengths": {"C3H7S": "CC(C)[S-], bound 4 by 1 S, 2 by 1 S to 2 metal atoms"}, "crystal": "The start is a measured structure (at 223 K, Sherrika Daniel and David M. Hoffman, 2002, doi:10.1021/ic011257g; COD 4318238). Some of its sites were disordered, and only one of each was kept. As it's used here, it's in P-1 and is made of molecules, with 1 C18H42Al2S6 in a primitive cell.", "method": "Plane-wave PAW DFT in VASP 6.6.1, at 520 eV, without spin–orbit coupling. rev-vdW-DF2 relaxed the crystal, with its cell and in its starting symmetry unless a mode at Γ proved clearly unstable, and the free molecule. r²SCAN-D4, r²SCAN+rVV10 and, in all but the dearest crystals, PBE0-D4 are single points on those structures. The compound is taken to stay this crystal and to evaporate whole: melting, other crystal forms, the loss of a ligand and decomposition weren't calculated, so a value doesn't show that it can be sublimed. Each molecule is in a cube that keeps it over 9 Å from its images, with a dipole correction. The crystal's k-mesh is 2×2×2 for its energies, in a primitive cell of 9.0×9.4×10.1 Å. PBE0's exact exchange is cut off at 7 Å in both phases. No other size of molecule was tried in the vapour. Its vibrations weren't calculated, so it has no vapour pressure, and the crystal's stability is untested.", "known_errors": ["In a check against measurements, rev-vdW-DF2 met our marks for enthalpies and temperatures, but missed our mark for changes between like compounds. They're mostly halides, carbonyls, cyclopentadienyls and β-diketonates, with no amide or alkoxide. Some vibrations, single points and gases' shapes were redone after its first scores.", "On 69 measured crystals the enthalpy's mean error was 13% in rev-vdW-DF2, 13% in r²SCAN-D4, 19% in r²SCAN+rVV10 and 11% in PBE0-D4, with biases of +8%, +3%, +17% and +3%. Part of that is the measurements', as two of one compound differ by 13% on average, in the 39 that have several. In rev-vdW-DF2 the change between 92 like pairs was off by 14 kJ/mol (81% of its mean size), with the right sign in 40 of the 53 changes of 10 kJ/mol or more.", "On 29, the kelvins at which a measured pressure is reached were off by 8%, 12%, 8% and 12%, in that order of methods, and the pressures by a mean 1.0, 1.6, 1.0 and 1.7 powers of ten. For the 16 metal-organics, hypothetical packings included, log10 of the calculated pressure over the measured one averaged +1.2, +1.9, +0.1 and +2.4, and 9 M(acac)3's entropies of sublimation were 12 to 20% too high, which r²SCAN+rVV10's high enthalpies offset.", "Hypothetical packings were off by 24% in 25 enthalpies and 15% in 6 temperatures, in rev-vdW-DF2. The worst temperature, ZrBr4's, was off by -44%.", "A second DFT program, our DFT code, repeated 44 early crystals' static energies on the same structures. It differed by a mean 1.5% in r²SCAN+rVV10, but was always lower in rev-vdW-DF2: by 4 to 7% for compounds with carbon, and by up to 18% for halides.", "In small crystals, 680 eV (six tested) or finer grids (five) moved the static energies by 0.6% at most. Another 3 Å on the least vacuum and the mesh's least repeat (eleven) moved them by up to 0.3%, or 2% in SbI3. A larger cell for the vibrations moved six crystals' entropies by up to 1.6%, and their lowest optical modes by up to 7%, but in 39 whose first cell had forces of over 0.04 eV/Å it moved the entropy by up to 6%, and in 17 of those a low mode by 10 to 58%. ", "For a random 30 early molecules of over 35 atoms, a longer search of the gas's shapes, from another seed, gained at most 0.6 kJ/mol (0.3% of the static energy). "], "spin": {"net_unpaired_electrons": "0", "about": "No other spin of the crystal's own molecule was calculated. The monomer's spin was chosen separately."}, "sublimation": [{"change": "Al2(C3H7S)6, crystal → Al2(C3H7S)6, gas", "static_energy_kJ_per_mol": {"rev-vdW-DF2": 168.2, "r²SCAN-D4": 146.9, "r²SCAN+rVV10": 168.9, "PBE0-D4": 143.1, "range": "25.8 kJ/mol, 16% of their mean size"}, "enthalpy_at_298_K_kJ_per_mol_guessed_as_2RT_less": {"rev-vdW-DF2": 163.3, "r²SCAN-D4": 141.9, "r²SCAN+rVV10": 163.9, "PBE0-D4": 138.1, "range": "25.8 kJ/mol, 17% of their mean size"}}, {"change": "1/2 Al2(C3H7S)6, crystal → AlC9H21S3 (the monomer), gas", "static_energy_kJ_per_mol": {"rev-vdW-DF2": 175.8, "r²SCAN-D4": 166.1, "r²SCAN+rVV10": 178.4, "PBE0-D4": 171.3, "range": "12.3 kJ/mol, 7% of their mean size"}, "enthalpy_at_298_K_kJ_per_mol_guessed_as_2RT_less": {"rev-vdW-DF2": 170.9, "r²SCAN-D4": 161.2, "r²SCAN+rVV10": 173.5, "PBE0-D4": 166.3, "range": "12.3 kJ/mol, 7% of their mean size"}}], "parts_of_the_first_static_energy_kJ_per_mol": {"parting_the_rigid_molecules_in_rev-vdW-DF2": 179.6, "their_relaxing_in_the_gas_in_rev-vdW-DF2": -11.4, "the_D4_term_of_r²SCAN-D4": 95.6, "the_D4_term_of_PBE0-D4": 151.0}, "in_rev-vdW-DF2": {"mean_bonds_Å": {"measured": {"Al–S": 2.261}, "relaxed_crystal": {"Al–S": 2.282}, "gas": {"Al–S": 2.285}}, "crystal": {"density_g_per_cm3": 1.207, "short_contacts_between_molecules_Å": {"S···H": 2.82, "H···H": 2.17, "C···H": 2.9}, "space_group": "P-1", "hall_symbol": "-P 1", "cell_Å_and_degrees": [9.005, 9.393, 10.114, 69.74, 88.853, 61.522], "fractional_sites": "S 0.4427 0.5983 0.1515; S 0.2749 0.9220 0.3396; S 0.6903 0.5129 0.4933; Al 0.4192 0.6501 0.3498; C 0.7596 0.5591 0.0951; C 0.4980 0.8262 0.9224; C 0.9219 0.0737 0.3071; C 0.0494 0.1176 0.0804; C 0.7044 0.8140 0.4441; C 0.8307 0.5771 0.6921; C 0.5752 0.7024 0.0783; C 0.0689 0.9920 0.2315; C 0.6855 0.6749 0.5644; H 0.8399 0.6179 0.0517; H 0.7642 0.4781 0.0365; H 0.8146 0.4732 0.2083; H 0.5778 0.8852 0.8774; H 0.3667 0.9328 0.9117; H 0.4933 0.7539 0.8582; H 0.7976 0.1268 0.2408; H 0.9213 0.1830 0.3253; H 0.9318 0.9776 0.4116; H 0.1538 0.0534 0.0263; H 0.0524 0.2320 0.0841; H 0.9252 0.1655 0.0163; H 0.7022 0.9100 0.4844; H 0.6002 0.8846 0.3515; H 0.8284 0.7544 0.4083; H 0.8283 0.6722 0.7338; H 0.9562 0.5152 0.6593; H 0.8187 0.4757 0.7795; H 0.5703 0.7797 0.1412; H 0.0756 0.8733 0.2264; H 0.5598 0.7330 0.5977"}, "gas": {"Al2(C3H7S)6": {"search": "The learned potential OrbMol-v2 relaxed 64 shaken starts, with any groups turned, and no other isomer tried. DFT relaxed the shape that it has in the crystal's start, and the potential's lowest. The second ended lower, by 6.1 kJ/mol.", "ligand_atoms_at_bonding_distance": "Al has 4 S (×2)", "dipole_D": 0.0, "structure_Å": "S -1.108 -1.696 -2.477; S -0.030 -3.225 0.936; S 1.108 1.696 2.477; S 0.030 3.225 -0.936; S -1.644 0.221 0.522; S 1.644 -0.221 -0.522; Al -0.324 -1.504 -0.408; Al 0.324 1.504 0.408; C -3.620 -1.603 -3.555; C -3.367 -3.021 -1.473; C 0.523 -2.872 3.625; C 2.499 -2.864 2.046; C 3.620 1.603 3.555; C 3.367 3.021 1.473; C -2.499 2.864 -2.046; C -0.523 2.872 -3.625; C -2.980 -1.222 2.454; C -2.482 1.216 2.948; C 2.980 1.222 -2.454; C 2.482 -1.216 -2.948; C -2.944 -1.745 -2.193; C 1.045 -2.452 2.253; C 2.944 1.745 2.193; C -1.045 2.452 -2.253; C -1.976 -0.084 2.334; C 1.976 0.084 -2.334; H -4.715 -1.597 -3.430; H -3.354 -2.445 -4.213; H -3.322 -0.669 -4.055; H -4.464 -3.037 -1.343; H -2.907 -3.102 -0.476; H -3.073 -3.910 -2.052; H 1.145 -2.423 4.417; H 0.563 -3.967 3.735; H -0.518 -2.554 3.779; H 3.134 -2.408 2.826; H 2.871 -2.540 1.063; H 2.604 -3.958 2.110; H 4.715 1.597 3.430; H 3.354 2.445 4.213; H 3.322 0.669 4.055; H 4.464 3.037 1.343; H 2.907 3.102 0.476; H 3.073 3.910 2.052; H -2.871 2.540 -1.063; H -2.604 3.958 -2.110; H -3.134 2.408 -2.826; H -1.145 2.423 -4.417; H -0.563 3.967 -3.735; H 0.518 2.554 -3.779; H -3.201 -1.400 3.520; H -2.586 -2.154 2.024; H -3.926 -0.966 1.950; H -2.690 1.054 4.018; H -3.415 1.542 2.462; H -1.743 2.027 2.867; H 3.926 0.966 -1.950; H 3.201 1.400 -3.520; H 2.586 2.154 -2.024; H 1.743 -2.027 -2.867; H 2.690 -1.054 -4.018; H 3.415 -1.542 -2.462; H -3.194 -0.869 -1.573; H 0.968 -1.353 2.166; H 3.194 0.869 1.573; H -0.968 1.353 -2.166; H -1.012 -0.362 2.785; H 1.012 0.362 -2.785"}, "AlC9H21S3 (the monomer)": {"search": "The learned potential OrbMol-v2 relaxed 40 shaken starts, with its groups turned and its ligands swung about the metal. DFT relaxed the shape that it has in the crystal's start, and the potential's lowest. They ended within 0.3 kJ/mol.", "net_unpaired_electrons": 0, "ligand_atoms_at_bonding_distance": "Al has 3 S", "dipole_D": 0.02, "structure_Å": "S -0.258 -1.070 -1.886; S -1.216 -0.525 1.737; S 1.393 1.689 0.109; Al -0.023 0.027 -0.010; C -2.341 -2.648 -2.715; C -0.994 -3.521 -0.756; C -1.468 2.064 2.772; C -0.886 0.181 4.364; C 2.693 3.017 -1.906; C 3.296 0.575 -1.615; C -1.593 -2.293 -1.433; C -0.685 0.771 2.970; C 2.183 1.616 -1.580; H -3.146 -3.367 -2.490; H -1.661 -3.116 -3.445; H -2.788 -1.759 -3.181; H -1.792 -4.244 -0.518; H -0.483 -3.257 0.181; H -0.267 -4.013 -1.420; H -1.161 2.807 3.528; H -2.548 1.883 2.885; H -1.291 2.497 1.777; H -0.296 -0.735 4.503; H -1.947 -0.062 4.533; H -0.578 0.915 5.126; H 3.163 3.019 -2.903; H 1.877 3.754 -1.904; H 3.448 3.337 -1.171; H 3.771 0.568 -2.611; H 4.069 0.809 -0.866; H 2.913 -0.435 -1.414; H -2.281 -1.783 -0.741; H 0.389 0.955 2.806; H 1.393 1.342 -2.297"}}}, "run_times": ["r²SCAN single point on a molecule, to choose its spin, in VASP (68 atoms): 91 s on 32 vCPUs (AMD EPYC).", "rev-vdW-DF2 relaxation of a crystal and its cell in VASP (68 atoms): 304 s on 16 vCPUs (AMD EPYC).", "single points on a crystal, up to r²SCAN+rVV10, in VASP (68 atoms): 250 s on 16 vCPUs (AMD EPYC).", "single points on a crystal, up to PBE0, in VASP (68 atoms): 1,369 s on 16 vCPUs (AMD EPYC).", "rev-vdW-DF2 single point on a molecule in its crystal's shape, in VASP (68 atoms): 150 s on 32 vCPUs (AMD EPYC).", "a search of a molecule's shapes, with the learned potential OrbMol-v2, 3 runs (34 to 68 atoms): 68 to 487 s each on 8 vCPUs (AMD EPYC, Intel Xeon).", "rev-vdW-DF2 relaxation of a molecule in VASP, 2 runs (68 atoms): 418 to 745 s each on 32 vCPUs (AMD EPYC, Intel Xeon).", "single points on a molecule, up to r²SCAN+rVV10, in VASP (68 atoms): 384 s on 32 vCPUs (AMD EPYC).", "single points on a molecule, up to PBE0, in VASP (68 atoms): 409 s on 32 vCPUs (AMD EPYC).", "r²SCAN single point on a molecule, to choose its spin, in VASP (34 atoms): 47 s on 16 vCPUs (AMD EPYC).", "rev-vdW-DF2 relaxation of a molecule in VASP, 2 runs (34 atoms): 354 to 815 s each on 16 vCPUs (AMD EPYC).", "single points on a molecule, up to r²SCAN+rVV10, in VASP (34 atoms): 306 s on 16 vCPUs (AMD EPYC).", "single points on a molecule, up to PBE0, in VASP (34 atoms): 136 s on 16 vCPUs (Intel Xeon)."]}